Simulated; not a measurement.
{"step": "CH3OH* → CH3* + OH*", "face": "tetragonal MoSi₂(112)", "about": "Part of a network of reactions for the thermal atomic layer deposition of MoSi2 on itself. The slab was cut from the crystal at rev-vdW-DF2's lattice (a = 3.215, c = 7.867 Å), and is 8.3 Å thick, with its lowest 57% of atoms held and Si outermost. In rev-vdW-DF2 it had the lowest surface energy of 19 endings of 9 low-index faces that aren't polar, each in its smallest cell, at chemical potentials midway between those of the film's equilibria with its two neighbouring solids. In rev-vdW-DF2's tests of this slab with Cl, CO and an adatom, a finer k-mesh than the energies' moved an energy of adsorption by up to 0.02 eV (1.8%), a wider cell (where the site was the same) by 0.03 eV (2.3%), and more held layers by 0.09 eV (7.4%), where the percentages are of those energies' mean size. Its outer atoms shift off their symmetric places, in patterns that lie within 0.02 eV a cell of one another. The film is taken to be this form of the crystal, though it may grow in another, or be amorphous.", "method": "Plane-wave PAW DFT in our DFT code. rev-vdW-DF2 made the structures and vibrations, from starts that learned potentials proposed, and r²SCAN+rVV10, optB88-vdW and RPBE are single points on those structures. optB88-vdW is close kin to rev-vdW-DF2, so their agreement shows little, and RPBE has no dispersion, so it binds large fragments too weakly. A star marks what is adsorbed. Each fragment is alone in its cell on a clean face, where a film that grows is crowded and rough. Energies are electronic, with no zero-point energy unless they say so. The slab is Mo24Si60, with its lowest 48 atoms held, in a cell of 1.24 nm² by 25 Å, with a dipole correction. Its k-mesh is 2×2 shifted for structures and 3×3 for energies, which are extrapolated from a Gaussian smearing of 0.2 eV. Each energy had a search for lower electronic states. rev-vdW-DF2's also tested for a magnet, and the other methods have spin only where it found one. Wavenumbers are with the slab held still, so by the reduced mass the stretch of a bond to one of its atoms is too low, by up to about half where that atom is much the lighter. Reactants and products are each at their lowest found, and apart, from runs that aren't among those timed here. Free molecules and solids were relaxed in rev-vdW-DF2 too, in cells and meshes of their own, and each method has one cutoff for them and the slab. Atoms count as bonded within 1.22 times the sum of their covalent radii plus 0.1 Å, and hollows of different stacking aren't told apart.", "search": "The learned potential PET-MAD began 18 scans and 40 guesses with the bonds half made, and refined the lowest, which it also tried at 24 other places. Another learned potential climbed from 32 copies of the lowest tops. DFT tried 4 of the lowest paths, and a lower one may exist. Moves between sites and conformers are taken to be faster than the step. One calculator jumped between all these structures, which is the likely cause of any warning on its trajectory's energy.", "known_errors": ["Against 15 barriers of small molecules on Ru, Rh, Ir and NiAl, derived from measurements (three are those of functionals that match molecular beams, one of them RPBE), the mean absolute error was 0.41 eV (46% of the mean size) in rev-vdW-DF2, 0.50 (55%) in r²SCAN+rVV10, 0.35 (39%) in optB88-vdW and 0.16 (18%) in RPBE. On average rev-vdW-DF2 put the 7 from the gas 0.56 eV (77%) too low, the 5 splittings on the surface 0.29 eV (31%) too low and the 3 recombinations 0.28 eV (22%) too high. In rev-vdW-DF2, 29 differences between them of over 0.2 eV (0.87 on average) were 58% off, and 86% had the right sign. So rev-vdW-DF2 missed our pass mark (0.2 eV and 25%, with differences under 50% off and 85% right in sign). RPBE met it. Trends between faces are barely tested. No measured case had a halogen, a precursor or a large ligand, or was on Mo or a silicide.", "A random 162 steps were searched again on PET-MAD alone, about three times as hard and from another seed. In rev-vdW-DF2 its top was over 0.1 eV lower (about 14% of a typical barrier) in 24, and that much higher in 11. Only 10 of the lower ones were converged saddles that lead to the products, and those were at most 0.5 eV lower.", "As a test of the program alone, VASP made r²SCAN+rVV10 single points on the same structures for 1099 steps of smaller fragments without spin. Its barriers differed from our DFT code's by a mean 0.004 eV (0.6% of their mean size), and by at most 0.03."], "outcome": "The top is a saddle that was converged on DFT's forces, with a negative curvature along its mode. DFT relaxations from its two sides gave the structures before and after it. Those could stop at 0.05 eV/Å, so either may be a shelf and no true minimum.", "top_above_the_reactants_eV": {"rev-vdW-DF2": 0.87, "r²SCAN+rVV10": 0.86, "optB88-vdW": 0.8, "RPBE": 0.8, "range": "0.07 eV, 8% of their mean size (0.07 eV without RPBE)"}, "top_above_the_free_molecule_eV": {"rev-vdW-DF2": 0.17, "r²SCAN+rVV10": 0.03, "optB88-vdW": 0.1, "RPBE": 0.59, "range": "0.56 eV, 252% of their mean size (0.14 eV without RPBE)", "signs": "too near zero to tell"}, "reaction_energy_eV": {"rev-vdW-DF2": -2.19, "r²SCAN+rVV10": -2.37, "optB88-vdW": -2.25, "RPBE": -2.29, "range": "0.18 eV, 8% of their mean size (0.18 eV without RPBE)", "signs": "agree"}, "rates": {"about": "By transition-state theory, at kT/h over the highest in free energy of the top and the two sides, with no tunnelling, diffusion or count of equivalent paths. Where two fragments meet, a constant is per site, and is to be multiplied by both coverages. The adsorbate's atoms vibrate harmonically on a rigid slab, with imaginary modes and those under 50 cm⁻¹ raised to that, which understates the entropy of what is loosely bound.", "°C": [200, 300, 400], "forward": {"rev-vdW-DF2_zero_point_change_to_the_top_eV": -0.16, "rev-vdW-DF2_prefactor_over_the_top_at_300_°C_per_s": "5.2e+13", "log10_rate_constant_per_s": {"rev-vdW-DF2": [6.0, 7.5, 8.5], "r²SCAN+rVV10": [6.1, 7.6, 8.6], "optB88-vdW": [6.8, 8.1, 9.1], "RPBE": [6.8, 8.2, 9.1], "range": [0.8, 0.7, 0.6], "range_without_RPBE": [0.8, 0.6, 0.6]}}, "backward": {"rev-vdW-DF2_zero_point_change_to_the_top_eV": -0.06, "rev-vdW-DF2_prefactor_over_the_top_at_300_°C_per_s": "7.5e+13", "log10_rate_constant_per_s": {"rev-vdW-DF2": [-18.2, -12.5, -8.5], "r²SCAN+rVV10": [-20.0, -14.0, -9.8], "optB88-vdW": [-18.1, -12.4, -8.5], "RPBE": [-18.4, -12.7, -8.7], "range": [1.9, 1.6, 1.3], "range_without_RPBE": [1.9, 1.6, 1.3]}}, "from_the_gas": {"about": "Of an ideal gas that is trapped at every collision, and then either leaves or takes this step, on 15 sites a nm².", "collisions_per_site_and_s_at_10_Pa": [14000.0, 13000.0, 12000.0], "log10_chance_per_collision": {"rev-vdW-DF2": [-3.5, -3.1, -2.8], "r²SCAN+rVV10": [-2.0, -1.9, -1.8], "optB88-vdW": [-2.7, -2.5, -2.3], "RPBE": [-8.0, -6.8, -6.0], "range": [6.0, 4.9, 4.2], "range_without_RPBE": [1.5, 1.2, 1.0]}}}, "in_rev-vdW-DF2": {"apart": {"CH3OH*": "O to 1 Si", "CH3*": "C to 1 Si", "OH*": "O to 1 Si"}, "along_the_path": {"before": {"eV_against_the_top_on_the_structures_mesh": -0.82, "parting_C1–O5_Å": 1.47, "bonded": "O to 1 Si"}, "top": {"eV_against_the_top_on_the_structures_mesh": 0.0, "parting_C1–O5_Å": 2.07, "bonded": "O to 1 Si"}, "after": {"eV_against_the_top_on_the_structures_mesh": -2.26, "parting_C1–O5_Å": 3.32, "bonded": "C to 1 Si; O to 1 Si"}}, "at_the_top": {"bonds_to_the_slab_Å": {"O5–Si(s)": [1.74]}, "own_bonds_Å": {"C1–H2": 1.09, "C1–H3": 1.09, "C1–H4": 1.09, "O5–H6": 0.98}, "bader_charge_e": -0.49, "bader_charges_e": {"C1": 0.03, "H2": 0.05, "H3": 0.07, "H4": 0.06, "O5": -1.27, "H6": 0.57}, "work_function_eV": {"clean": 4.58, "with_it": 4.04}, "moment_of_the_cell_μB": 0.53, "largest_move_of_a_slab_atom_Å": 0.1, "wavenumbers_cm-1": "378i 43 51 80 142 147 300 471 607 625 861 903 1358 1365 3025 3198 3203 3602", "structure_Å": "C1 0.00 0.00 2.99; H2 0.27 0.44 3.94; H3 0.38 -0.99 2.74; H4 -0.90 0.33 2.48; O5 1.37 1.00 1.81; H6 1.53 1.91 2.14; Si(s) 1.42 0.93 0.07"}}, "notes": ["No barrier was sought between the gas and its adsorbed state."], "run_times": ["a search for a fragment's poses with the learned potential PET-MAD (90 atoms): 216 s on 16 vCPUs (AMD EPYC).", "a search for a step's saddles with the learned potential PET-MAD (90 atoms): 969 s on 16 vCPUs (Intel Xeon).", "rev-vdW-DF2 search for a saddle and its ends in our DFT code, with the learned potential PET-MAD choosing the steps, 3 runs (90 atoms): 660 to 3,491 s each on 16 vCPUs (AMD EPYC).", "rev-vdW-DF2 relaxation of a slab in our DFT code (84 atoms): 23 s on 16 vCPUs (AMD EPYC).", "rev-vdW-DF2 single point on a slab in our DFT code, with a search for lower electronic states, 4 runs (84 to 90 atoms): 16 to 448 s each on 16 vCPUs (AMD EPYC).", "r²SCAN+rVV10 single point on a slab in our DFT code, with a search for lower electronic states, 3 runs (84 to 90 atoms): 92 to 421 s each on 16 vCPUs (AMD EPYC).", "optB88-vdW single point on a slab in our DFT code, with a search for lower electronic states, 3 runs (84 to 90 atoms): 29 to 216 s each on 16 vCPUs (AMD EPYC).", "RPBE single point on a slab in our DFT code, with a search for lower electronic states, 3 runs (84 to 90 atoms): 41 to 183 s each on 16 vCPUs (AMD EPYC).", "searches for saddles and their ends with a learned potential, and not DFT (90 atoms): 30 s on one shared H100.", "rev-vdW-DF2 force constants of an adsorbate by finite differences in our DFT code, 2 runs (90 atoms): 889 to 931 s each on 16 vCPUs (AMD EPYC, Intel Xeon)."]}